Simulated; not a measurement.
{"formula": "ZnSb2O6", "space_group": "P4_2/mnm", "property": "relaxed structure and ground state", "method": {"name": "HSEsol", "program": "dft", "in_general": "The crystal is relaxed with density functional theory in a plane-wave PAW code, using HSEsol, a hybrid of PBEsol with a quarter of exact exchange at short range, with spin. DFT starts from a learned potential's guess (PET-MAD or PET-OMat) where that lies near the starting structure, and from the starting structure too where the guess goes far. A few collinear magnetic orders are tried wherever a moment survives, and the relaxation keeps the starting symmetry unless such an order lowers it. All this is at 0 K, for perfectly ordered crystals, without zero-point energy, spin–orbit coupling, a Hubbard U or long-range dispersion forces. Here r²SCAN relaxes each crystal first and searches its magnetic orders. HSEsol then relaxes it again on a coarser k-mesh, and its energy is corrected to the usual mesh by the change that r²SCAN shows between the two. In HSE06, where we tested it, that leaves an error of about 2 meV per atom in an insulator, and up to 20 in a metal. Where both functionals give a crystal no moments and a gap of over 0.15 eV, and r²SCAN shows that the coarser mesh displaces its structure, that is corrected in the same way.", "caveats": ["HSEsol keeps HSE06's screening length, which HSE06's authors chose partly by its agreement with 13 solids' measured band gaps, and this crystal may have been among them."]}, "structure": {"cell": {"a": 4.643, "c": 9.212}, "sites": [["Zn", "2a", 0, 0, 0], ["Sb", "4e", 0, 0, 0.3322], ["O", "4f", 0.3118, 0.3118, 0], ["O", "8j", 0.3003, 0.3003, 0.3262]], "relaxed_in": "HSEsol", "starting_structure": "a measured one from the Crystallography Open Database", "before_relaxation": {"space_group": "P4_2/mnm", "cell": {"a": 4.664, "c": 9.263}, "sites": [["Zn", "2a", 0, 0, 0], ["Sb", "4e", 0, 0, 0.3322], ["O", "4f", 0.315, 0.315, 0], ["O", "8j", 0.304, 0.304, 0.325]]}}, "values": {"volume_Å3_per_atom": 11.03, "density_g_per_cm3": 6.77, "formation_energy_eV_per_atom": -1.544, "band_gap_eV": 3.02, "least_direct_gap_eV": 3.02, "magnetic_order": "none"}, "measured": ["Measured at an unlisted temperature: a = 4.664 Å and c = 9.263 Å (Ercit et al., The Canadian Mineralogist, 2002; COD 9004697). The relaxed volume is 1.4% smaller. In the measured cell, the relaxed fractional coordinates put every atom within 0.03 Å of its measured place."], "notes_on_the_results": {"notes": ["Relaxed ZnSb₂O₆: space group P4_2/mnm, 18 atoms in the primitive cell, 11.03 Å³ per atom, 6.77 g/cm³", "Neighbours: Zn has 6 O (2 at 2.05 and 4 at 2.07 Å) [ZnO₆ octahedron, angles 79 to 101°]. Sb has 6 O (2 at 1.96, 2 at 1.97 and 2 at 1.98 Å) [SbO₆ octahedron, angles 77 to 99°]. O1 has 2 Sb at 1.98 Å and 1 Zn at 2.05 Å. O2 has 2 Sb at 1.96 and 1.97 Å and 1 Zn at 2.07 Å. The shortest Zn–Sb distance is 3.06 Å and Sb–Sb 3.09 Å.", "Formation energy: −1.544 eV per atom, from hcp Zn (space group P6_3/mmc), rhombohedral Sb (space group R-3m) and O₂ molecules.", "Magnetism: no moments.", "r²SCAN had relaxed the crystal to 11.32 Å³ per atom.", "Band gap (HSEsol): 3.02 eV, direct, at Γ. On this structure r²SCAN's gap is 1.93 eV, from a point near k = (0.43, 0, 0) to Γ, and its least direct gap is 2.00 eV. Here k is in the reciprocal axes of the conventional cell."]}, "run_times": {"this_calculation": ["r²SCAN single point, 4 runs (18 atoms): from 5 s (32 k-points) to 18 s (192 k-points) on 4 vCPUs, summing to 51 s.", "r²SCAN relaxation (18 atoms, 75 k-points, 6 steps): 8 s on 4 vCPUs (AMD EPYC).", "HSEsol relaxation (18 atoms, 32 k-points, 5 steps): 85 s on 16 vCPUs (AMD EPYC).", "r²SCAN single point with band energies (18 atoms, 75 k-points, bands at 59 k-points): 7 s on 16 vCPUs (AMD EPYC).", "r²SCAN single point with band energies (18 atoms, 75 k-points, bands at 15 k-points): 9 s on 4 vCPUs (Intel Xeon).", "HSEsol single point with band energies (18 atoms, 75 k-points, bands at 2 k-points): 44 s on 16 vCPUs (AMD EPYC).", "Together these used 41 vCPU-minutes."]}}